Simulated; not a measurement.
{"formula": "BSeF", "space_group": "C2/m", "property": "Bader charges", "method": {"name": "r²SCAN+rVV10, with Bader's analysis of the density", "program": "our DFT code", "known_error": "In our tests on over 100 crystals, our DFT code's and VASP's mean charges of an element differed by 0.01 e in the median, and by about 0.3 e at most, in perchlorates, where our DFT code's match a calculation with all the electrons."}, "notes": ["A Bader charge is not an oxidation state: in a salt it's usually smaller, and in an alloy it also counts how the atoms share the space.", "Our own script averages the atoms' charges, and gives any maximum of the density on a bond between two like atoms of a non-metal or metalloid to those atoms.", "The remaining notes are on the crystal's structure and ground state.", "The gap in r²SCAN+rVV10 is typically 20 to 30% too narrow, by our tests."], "structure": {"cell": {"a": 11.81, "b": 3.273, "c": 5.052, "beta": 89.03}, "sites": [["B", "4i", 0.1598, 0, 0.0542], ["Se", "4i", 0.3285, 0, 0.2057], ["F", "4i", 0.074, 0, 0.2303]], "relaxed_in": "r²SCAN+rVV10", "starting_structure": "a calculated one from the Alexandria database"}, "values": {"mean_charges_e": {"B": 1.42, "Se": -0.54, "F": -0.87}, "mean_basin_volumes_Å3": {"B": 4.7, "Se": 27.9, "F": 16.2}}, "ground_state": {"method": "r²SCAN+rVV10", "program": "our DFT code", "energy_above_hull_meV_per_atom": 88, "magnetic_order": "none"}, "run_times": {"this_property": ["Our DFT code, r²SCAN+rVV10 single point with Bader charges (6 atoms, 384 k-points): 25 s on 4 vCPUs (Intel Xeon)."]}}